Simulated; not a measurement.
{"formula": "NaCl", "space_group": "Fm-3m", "property": "an insulator's band gap by Slater's half-occupation idea, a semilocal stand-in for GW", "method": {"name": "the DFT-1/2 method, starting from the crystal as relaxed in r²SCAN", "program": "VASP 6.6.1; Quantum ESPRESSO 7.5 for the free atoms' tabulated potentials", "run_in": "PBEsol-1/2", "in_general": "Ferreira, Marques and Teles's method (2008) adds to PBEsol the change in an atom's potential on losing half an electron, cut off to give the widest gap. It is self-consistent, without spin–orbit coupling. Against Tran and Blaha's measured gaps (2017), ours average 0.3 eV too wide for 32 semiconductors (at worst 1.0), and too narrow for five wide-gap oxides (0.5), seven wide-gap halides (1.0), and copper(I) oxide and halides (0.9). Quantum ESPRESSO's atomic code gives that change in the potential, and VASP the levels. Our own scripts trim the change, add it to the PAW data, choose the shells and radii, and find the band edges.", "caveats": ["Its base functional and its rule for d shells were kept here partly because the alternatives overshot measured gaps further, and this crystal may have been among those compared."]}, "structure": {"cell": {"a": 5.606}, "sites": [["Na", "4a", 0, 0, 0], ["Cl", "4b", 0.5, 0.5, 0.5]], "relaxed_in": "r²SCAN", "starting_structure": "a measured one from the Crystallography Open Database"}, "values": {"band_gap_in_PBEsol-1/2_in_eV": 7.65, "excess_of_the_least_direct_gap_over_the_band_gap_in_PBEsol-1/2_in_eV": 0}, "notes_on_the_results": {"notes": ["Band gap in PBEsol-1/2, by VASP, on the structure that r²SCAN gave: 7.65 eV, direct, at Γ.", "In plain PBEsol, the valence top's projection on the atoms' orbitals is 99% Cl p. Half an electron was taken from Cl 3p.", "The radius was scanned on a coarser k-mesh, where plain PBEsol gives a gap of 5.00 eV. With Cl 3p's potential cut off at 1.47, 1.72 and 2.02 Å, the gap is 7.09, 7.58 and 7.56 eV, so 1.85 Å was taken, at the peak of a curve through those.", "With the correction, the projection is 99% Cl p at the valence top, and 50% Cl s and 50% Na s at the conduction bottom. Only 32% of the bottom projects on the atoms' orbitals, so much of it lies outside their spheres, which those shares don't show.", "Band gap in r²SCAN itself, by our DFT code in the ground state: 5.97 eV, direct, at Γ."]}, "run_times": {"this_calculation": ["VASP, PBEsol-1/2 ground state and band-edge search, with the coarser runs that choose the correction (2 atoms, 6×6×6 k-mesh): 19 s on 16 vCPUs (AMD EPYC)."]}}